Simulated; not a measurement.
{"formula": "AgMoF6", "space_group": "P-1", "property": "surface energy and band edges", "of": {"face": "(1 -1 1)", "termination": "F, with 2 F at 1.07 Å beneath it as cut"}, "method": {"name": "r²SCAN+U (U = 2.7 eV on Mo) on a slab, with HSE06 for the band edges that are marked so", "program": "dft", "known_error": "Magnets with a gap are untested, and on ten faces of other crystals ionisation energies were on average 0.8 eV too low in r²SCAN and 0.4 eV off in HSE06, and up to 1.7 and 1.1 too low. No slab in those tests had a U."}, "notes": ["The slab was started in the crystal's magnetic order, and no other was tried at the face.", "The moments are sizes, for each element's outermost atoms, however deep those lie. Each is within a sphere whose radius is about 0.4 of its atom's shortest bond, so a change in that bond at the face changes the value by that alone.", "The cut breaks 6.3 Ag–F (2.44 Å) bonds per nm², for the two new faces together.", "The slab is bare and stoichiometric. A learned potential (PET-OMat) chose its cut and starting positions, from which r²SCAN+U relaxed it, with its middle held. A reconstruction may have been missed.", "The remaining notes are on the crystal's structure and ground state.", "The gap in r²SCAN+U may be too narrow, but a U on Mo or W can also open a gap in a crystal that is really a metal.", "r²SCAN+U can choose the wrong magnetic order, or give one to a crystal that really has none.", "A U can give moments to a compound with one d electron that really has none, as it does the metal SrVO₃, and VO₂, whose ions really pair."], "caution": "Some of these results are doubtful; see the notes after them.", "values": {"surface_energy_J_per_m2": 0.097, "ionisation_energy_eV": 6.96, "electron_affinity_eV": 5.83, "ionisation_energy_hse06_eV": 7.49, "electron_affinity_hse06_eV": 5.6, "gap_at_face_eV": 1.13, "tensile_surface_stress_averaged_over_directions_N_per_m": 0.2, "outer_atoms_move_out_from_slab_middle_A": {"F": 0.12}, "moment_within_spheres_of_topmost_atoms_μB": {"Mo": 0.51}, "their_moment_within_spheres_in_the_crystal_μB": {"Mo": 0.54}}, "structure": {"cell": {"a": 5.108, "b": 5.257, "c": 6.091, "alpha": 116.05, "beta": 90.23, "gamma": 118.69}, "sites": [["Ag", "1a", 0, 0, 0], ["Mo", "1f", 0.5, 0, 0.5], ["F", "2i", 0.122, 0.8403, 0.2884], ["F", "2i", 0.287, 0.8503, 0.7178], ["F", "2i", 0.4366, 0.5746, 0.2909]], "relaxed_in": "r²SCAN+U (U = 2.7 eV on Mo)", "starting_structure": "a guess, made by putting other elements into another crystal's structure, and relaxing or resizing it with learned potentials", "slab": {"atoms": 40, "thickness_A": 19.4, "surface_cell": {"a": 5.29, "b": 6.05, "gamma": 89.0}}}, "ground_state": {"method": "r²SCAN+U", "program": "dft", "energy_above_hull_meV_per_atom": 0, "magnetic_order": "ferromagnetic", "kind_of_order_is_decided_in_this_method": false}, "notes_on_the_results": {"notes": ["The face is weakly bound and r²SCAN+U lacks long-range dispersion forces, so its surface energy may be too low.", "In HSE06 the crystal and the slab may have their open shells in different states, so its band edges are less sure.", "In the slab's middle, the orbitals that have a U started from the crystal's own filling. Near its faces they went on from a thinner slab's, which had started from that too. The free atoms were slightly shaken. Some or all of the outer Mo ions ended in another filling than the crystal's. The outer ions' other fillings weren't searched, and one may lie lower.", "The remaining notes are on the crystal's structure and ground state.", "The magnetic order is undecided, since the lowest states are too close to rank with confidence.", "The gap depends on the order: in r²SCAN+U and on the same k-points, another state, with opposed spins and no net moment, has a gap that is 0.24 eV wider."]}, "run_times": {"this_property": ["The learned potential PET-OMat, first guess at the structure, which DFT may not use (8 atoms): 9 s on 4 vCPUs (Intel Xeon).", "The learned potential PET-OMat, screening and relaxations of candidate slabs, 3 runs (at most 96 atoms): from 56 s (1 face) to 5.3 min (17 faces) on 16 vCPUs (AMD EPYC), summing to 7.4 min.", "r²SCAN+U relaxation in a fixed cell, 8 runs (spin-polarised): from 16 s (8 atoms, 112 k-points, 6 steps) to 2.4 min (24 atoms, 12 k-points, cell with vacuum, 18 steps) on 16 vCPUs (AMD EPYC), summing to 10 min.", "r²SCAN+U single point, 5 runs (spin-polarised): from 20 s (8 atoms, 112 k-points) to 64 s (24 atoms, 6 k-points, cell with vacuum) on 4 vCPUs, summing to 3.0 min.", "r²SCAN+U single point, 5 runs (16 k-points, spin-polarised, cell with vacuum): from 22 s (24 atoms) to 62 s (40 atoms) on 16 vCPUs (AMD EPYC), summing to 3.1 min.", "r²SCAN+U single point with band energies, 2 runs (40 atoms, 16 k-points, bands at 29 k-points, spin-polarised, cell with vacuum): 1.9 to 2.0 min each on 16 vCPUs (AMD EPYC).", "r²SCAN+U single point with band energies (8 atoms, 60 k-points, bands at 1 k-point, spin-polarised): 24 s on 4 vCPUs (Intel Xeon).", "HSE06 single point with band energies (8 atoms, 60 k-points, bands at 5 k-points, spin-polarised): 26 s on 16 vCPUs (AMD EPYC).", "HSE06 single point, 2 runs (24 atoms, 6 k-points, spin-polarised, cell with vacuum): 8.0 to 11 min each on 16 vCPUs (AMD EPYC).", "Together these used 12 vCPU-hours.", "These runs were for 3 cuts of its faces together."]}}